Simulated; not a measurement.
{"formula": "SrV2F12", "space_group": "P-4m2", "property": "infrared spectrum", "method": {"name": "r²SCAN+rVV10, from the harmonic vibrations at Γ and the Born charges, with the response to a field in r²SCAN", "program": "dft", "known_error": "In our tests of r²SCAN on 200 measured infrared and Raman lines of 41 crystals, half of the frequencies were within 1.6% and nine in ten within 7%, soft ones worst, but no intensity was compared with a measurement."}, "notes": ["By symmetry, the optical modes are 6A1 + 3B1, seen in Raman spectra alone; 6B2 + 12E, seen in both Raman and infrared spectra; and 3A2, seen in neither.", "Only a few kinds of bond are examined in naming a mode's motion, so it may also stretch others.", "The lines are at their harmonic, transverse frequencies, and a negative one is imaginary. Stability away from Γ wasn't calculated. Intensities are areas, averaged over directions and for a mole of the formula as it's written. A relative one has the largest as 100, and is null where symmetry forbids the line. Brackets give the direction of the field that is absorbed. Only the main shares of the kinetic energy are given.", "The remaining notes are on the crystal's structure and ground state.", "The gap of a halide in r²SCAN+rVV10 is typically 25 to 35% too narrow, by our tests."], "caution": "Some of these results are doubtful; see the notes after them.", "structure": {"cell": {"a": 5.224, "c": 8.033}, "sites": [["Sr", "1a", 0, 0, 0], ["V", "2g", 0, 0.5, 0.2717], ["F", "2g", 0, 0.5, 0.033], ["F", "2g", 0, 0.5, 0.4843], ["F", "8l", 0.2343, 0.2582, 0.2469]], "relaxed_in": "r²SCAN+rVV10", "starting_structure": "a calculated one, made by putting other elements into a structure from the Materials Project or the Crystallography Open Database and relaxing it with the learned potential PET-OMat"}, "values": {"infrared_active_lines": 18, "strongest_line_cm-1": null, "as_calculated_for_the_unstable_structure": {"strongest_line_cm-1": 685, "its_intensity_km_per_mol": 1840, "total_intensity_km_per_mol": 4567, "highest_polar_longitudinal_frequency_cm-1": 825, "lines": [{"frequency_cm-1": -52, "symmetry": "A2", "relative_intensity": null, "raman_active": false, "kinetic_energy": "F 100%", "motion": "turns VF₆ groups"}, {"frequency_cm-1": -49, "symmetry": "B1", "relative_intensity": null, "raman_active": true, "kinetic_energy": "F 100%", "motion": "turns VF₆ groups"}, {"frequency_cm-1": -32, "symmetry": "E (⊥ c)", "relative_intensity": 0, "raman_active": true, "kinetic_energy": "F 99%", "motion": "turns VF₆ groups"}, {"frequency_cm-1": 45, "symmetry": "E (⊥ c)", "relative_intensity": 0, "raman_active": true, "kinetic_energy": "F 53%, V 29%, Sr 18%", "motion": "shifts VF₆ groups"}, {"frequency_cm-1": 82, "symmetry": "E (⊥ c)", "relative_intensity": 2, "raman_active": true, "kinetic_energy": "F 91%", "motion": "turns VF₆ groups"}, {"frequency_cm-1": 100, "symmetry": "A1", "relative_intensity": null, "raman_active": true, "kinetic_energy": "F 63%, V 37%", "motion": "shifts VF₆ groups"}, {"frequency_cm-1": 120, "symmetry": "E (⊥ c)", "relative_intensity": 9, "raman_active": true, "kinetic_energy": "Sr 53%, F 41%"}, {"frequency_cm-1": 149, "symmetry": "B2 (∥ c)", "relative_intensity": 4, "raman_active": true, "kinetic_energy": "Sr 78%"}, {"frequency_cm-1": 156, "symmetry": "E (⊥ c)", "relative_intensity": 0, "raman_active": true, "kinetic_energy": "F 100%", "motion": "bends VF₆ groups"}, {"frequency_cm-1": 168, "symmetry": "A2", "relative_intensity": null, "raman_active": false, "kinetic_energy": "F 100%", "motion": "bends VF₆ groups"}, {"frequency_cm-1": 173, "symmetry": "B1", "relative_intensity": null, "raman_active": true, "kinetic_energy": "F 100%", "motion": "bends VF₆ groups"}, {"frequency_cm-1": 188, "symmetry": "E (⊥ c)", "relative_intensity": 0, "raman_active": true, "kinetic_energy": "F 99%", "motion": "bends VF₆ groups"}, {"frequency_cm-1": 285, "symmetry": "E (⊥ c)", "relative_intensity": 6, "raman_active": true, "kinetic_energy": "F 81%, V 18%", "motion": "bends VF₆ groups"}, {"frequency_cm-1": 302, "symmetry": "E (⊥ c)", "relative_intensity": 1, "raman_active": true, "kinetic_energy": "F 79%, V 20%", "motion": "bends VF₆ groups"}, {"frequency_cm-1": 307, "symmetry": "B2 (∥ c)", "relative_intensity": 13, "raman_active": true, "kinetic_energy": "F 67%, V 32%", "motion": "bends VF₆ groups"}, {"frequency_cm-1": 325, "symmetry": "A1", "relative_intensity": null, "raman_active": true, "kinetic_energy": "F 79%, V 21%", "motion": "bends VF₆ groups"}, {"frequency_cm-1": 334, "symmetry": "E (⊥ c)", "relative_intensity": 7, "raman_active": true, "kinetic_energy": "F 91%", "motion": "bends VF₆ groups"}, {"frequency_cm-1": 360, "symmetry": "B2 (∥ c)", "relative_intensity": 1, "raman_active": true, "kinetic_energy": "F 99%", "motion": "bends VF₆ groups"}, {"frequency_cm-1": 365, "symmetry": "E (⊥ c)", "relative_intensity": 12, "raman_active": true, "kinetic_energy": "F 87%", "motion": "bends VF₆ groups"}, {"frequency_cm-1": 366, "symmetry": "A1", "relative_intensity": null, "raman_active": true, "kinetic_energy": "F 98%", "motion": "bends VF₆ groups"}, {"frequency_cm-1": 450, "symmetry": "A1", "relative_intensity": null, "raman_active": true, "kinetic_energy": "F 96%", "motion": "stretches V–F antisymmetrically"}, {"frequency_cm-1": 471, "symmetry": "B2 (∥ c)", "relative_intensity": 16, "raman_active": true, "kinetic_energy": "F 95%", "motion": "stretches V–F antisymmetrically"}, {"frequency_cm-1": 551, "symmetry": "B1", "relative_intensity": null, "raman_active": true, "kinetic_energy": "F 100%", "motion": "stretches V–F antisymmetrically"}, {"frequency_cm-1": 551, "symmetry": "A2", "relative_intensity": null, "raman_active": false, "kinetic_energy": "F 100%", "motion": "stretches V–F antisymmetrically"}, {"frequency_cm-1": 678, "symmetry": "B2 (∥ c)", "relative_intensity": 3, "raman_active": true, "kinetic_energy": "F 98%", "motion": "stretches V–F"}, {"frequency_cm-1": 681, "symmetry": "A1", "relative_intensity": null, "raman_active": true, "kinetic_energy": "F 97%", "motion": "stretches V–F symmetrically"}, {"frequency_cm-1": 685, "symmetry": "E (⊥ c)", "relative_intensity": 100, "raman_active": true, "kinetic_energy": "F 63%, V 37%", "motion": "stretches V–F antisymmetrically"}, {"frequency_cm-1": 698, "symmetry": "E (⊥ c)", "relative_intensity": 32, "raman_active": true, "kinetic_energy": "F 60%, V 39%", "motion": "stretches V–F antisymmetrically"}, {"frequency_cm-1": 768, "symmetry": "B2 (∥ c)", "relative_intensity": 43, "raman_active": true, "kinetic_energy": "F 72%, V 27%", "motion": "stretches V–F antisymmetrically"}, {"frequency_cm-1": 790, "symmetry": "A1", "relative_intensity": null, "raman_active": true, "kinetic_energy": "F 66%, V 34%", "motion": "stretches V–F antisymmetrically"}]}}, "ground_state": {"method": "r²SCAN+rVV10", "program": "dft", "energy_above_hull_meV_per_atom": 55, "magnetic_order": "none"}, "notes_on_the_results": {"notes": ["No line or strength counts as a value, since the structure is unstable.", "The Born charges, as means over directions and each element's atoms, are 2.44 for Sr, 4.36 for V and −0.93 for F. A line's dipole needn't follow from the mean Born charges, since their principal values run from −1.71 to −0.35 for F.", "An imaginary frequency means that in r²SCAN+rVV10 the crystal would distort along that vibration. Moving the atoms along the vibration at 52i cm⁻¹ would lower the space group to P-4.", "The remaining notes are on the crystal's structure and ground state.", "The crystal lies 55 meV per atom above another structure of this formula, one built by analogy with a form of MgCr₂F₁₂, in space group P-1."]}, "run_times": {"this_property": ["r²SCAN+rVV10 finite-difference Γ-point phonons with their ground state (15 atoms, 36 k-points): 36 s on 16 vCPUs (AMD EPYC).", "r²SCAN DFPT permittivity and Born charges with their ground state (15 atoms, 36 k-points, further k-points of its own for the field's response): 30 s on 4 vCPUs (AMD EPYC).", "Together these used 12 vCPU-minutes."]}}